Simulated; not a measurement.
{"formula": "YbCuW2O8", "space_group": "P2/c", "property": "lattice thermal conductivity", "of": {"temperature_K": 300}, "method": {"name": "the phonons' Boltzmann equation with three-phonon, four-phonon and isotope scattering but none by electrons or spins, and wave-like tunnelling between branches, on forces from r²SCAN", "program": "The DFT code, phono3py 4.13 and FourPhonon 1.3, with our own scripts for the force constants", "known_error": "In our test on six metals, against the lattice's part in published calculations that have the electrons' scattering, three came within 15% and three were about 2 to 4 times too high, and four carbides and nitrides that we checked for their high values were 4 to 9 times too high."}, "notes": ["The conductivity is a mean over directions, for the perfect lattice as it is at 0 K, whether or not that survives to this temperature.", "The force constants were fitted to the forces in 70 randomly displaced supercells, without the long-range forces of Born charges, which need a gap.", "The forces are those of the ferromagnetic state that was calculated, at 0 K. Heat that the spins carry is left out, and so is their scattering of phonons. That scattering would lower the lattice's part, above all where the spins are disordered.", "In r²SCAN the crystal has no gap, or one of under 0.1 eV. Heat that electrons carry, which is most of a good metal's, is left out, and so is their scattering of phonons. In our test, InAs, InSb and black phosphorus, whose calculated gaps are under 0.1 eV, came within 13% of their measured conductivities. Cu, TiC and θ-TaN came within 15% of the lattice's part in published calculations that have that scattering, but W was 4 times as high. Al was about 2 to 3.5 times as high as published even without it. TiN, HfN, TaC and NbC, which were checked for their high values, were 4 to 9 times as high as published lattice parts.", "The strongest bonds set the cubic forces' share, which says little of a loosely held atom.", "The carriers' medians are weighted by the heat that each mode carries, and that of the free path needn't be the product of the other two. These medians follow whichever modes still carry the heat, so more scattering can raise them.", "The carriers' speed along a direction is only its part that way, and the figures that name no direction are of the mean.", "Branches are counted from the lowest at each wavevector.", "The phonons' mesh has 315 wavevectors, and a listed mode's share of the heat is that of all its equivalent wavevectors together. The modes nearest Γ also stand for the longer waves that the mesh misses, so their shares, and those of the lowest frequencies, depend on the mesh.", "Tunnelling between branches is in the conductivity, and is left out of the shares of the heat and of the medians.", "An element's sites are numbered in the order in which the structure lists them.", "The heat capacity and the diffusivity too are the vibrations' alone.", "The supercells' electrons are smeared by 0.2 eV, which weakens any anomaly that comes from the Fermi surface.", "Wavevectors q are in the reciprocal axes of the conventional cell.", "The values leave out spin–orbit coupling.", "The remaining notes are on the crystal's structure and ground state.", "r²SCAN binds trivalent Yb too weakly, by about 0.6 eV for each Yb atom beyond its usual error, and divalent YbCl₂ by 0.4, in our tests against measurement. It also puts Yb's filled 4f levels too high, which narrows the gap of a compound of divalent Yb or closes it.", "r²SCAN can give a metal moments that are too large, or that the real one lacks, and can choose the wrong order."], "caution": "Some of these results are doubtful; see the notes after them.", "values": {"conductivity_W_per_m_K": 1.7, "conductivity_by_axis_W_per_m_K": {"a": 2.6, "b": 1.0, "c": 1.8}, "principal_conductivities_W_per_m_K": [1.0, 1.5, 2.6], "isotopically_pure_conductivity_W_per_m_K": 1.7, "conductivity_in_100_nm_grains_W_per_m_K": 1.5, "conductivity_by_axis_within_one_100_nm_grain_W_per_m_K": {"a": 2.4, "b": 0.88, "c": 1.6}, "frequency_below_which_heat_is_carried_in_100_nm_grains_cm-1": {"50%": 56, "90%": 276}, "percent_of_heat_by_the_lowest_three_branches_in_100_nm_grains": 46, "lattice_thermal_diffusivity_mm2_per_s": 0.67, "isochoric_heat_capacity_MJ_per_m3_K": 2.6, "heat_carriers": {"median_free_path_nm": 5.8, "median_speed_km_per_s": 1.9, "median_lifetime_ps": 3.2, "percent_of_heat_capacity_that_carries_half_the_heat": 1.7}, "heat_carriers_along_the_best_direction": {"median_speed_km_per_s": 1.5, "median_lifetime_ps": 2.6, "percent_of_heat_capacity_that_carries_half_the_heat": 1.6}, "heat_carriers_along_the_worst_direction": {"median_speed_km_per_s": 1.3, "median_lifetime_ps": 5.4, "percent_of_heat_capacity_that_carries_half_the_heat": 0.36}, "frequency_below_which_heat_is_carried_cm-1": {"50%": 50, "90%": 263}, "percent_of_heat_by_frequency_cm-1": {"0 to 50": 50, "50 to 100": 23, "100 to 150": 9, "150 to 200": 5, "200 to 250": 3, "250 to 300": 4, "300 to 350": 3, "over 350": 4}, "percent_of_heat_by_branch": {"1": 15, "2": 26, "3": 11, "4": 9, "5": 3, "6": 2, "7 to 72": 34}, "modes_that_carry_the_most_heat": [{"branch": 2, "at": "q = (0, 1/7, 0)", "equivalent_wavevectors": 2, "frequency_cm-1": 21, "speed_km_per_s": 2.5, "lifetime_ps": 35, "percent_of_heat": 3.0}, {"branch": 2, "at": "q = (0, 1/7, 1/5)", "equivalent_wavevectors": 4, "frequency_cm-1": 28, "speed_km_per_s": 2.9, "lifetime_ps": 15, "percent_of_heat": 2.7}, {"branch": 2, "at": "q = (1/9, 0, 0)", "equivalent_wavevectors": 2, "frequency_cm-1": 22, "speed_km_per_s": 2.7, "lifetime_ps": 28, "percent_of_heat": 2.5}, {"branch": 4, "at": "q = (1/9, 0, −1/5)", "equivalent_wavevectors": 2, "frequency_cm-1": 46, "speed_km_per_s": 5.1, "lifetime_ps": 7.3, "percent_of_heat": 2.4}, {"branch": 2, "at": "q = (1/9, 1/7, −1/5)", "equivalent_wavevectors": 4, "frequency_cm-1": 30, "speed_km_per_s": 2.6, "lifetime_ps": 16, "percent_of_heat": 2.3}, {"branch": 1, "at": "q = (1/9, 0, 0)", "equivalent_wavevectors": 2, "frequency_cm-1": 21, "speed_km_per_s": 2.5, "lifetime_ps": 27, "percent_of_heat": 2.1}, {"branch": 2, "at": "q = (0, 0, 1/5)", "equivalent_wavevectors": 2, "frequency_cm-1": 17, "speed_km_per_s": 2.5, "lifetime_ps": 28, "percent_of_heat": 1.8}, {"branch": 3, "at": "q = (0, 0, 1/5)", "equivalent_wavevectors": 2, "frequency_cm-1": 31, "speed_km_per_s": 3.9, "lifetime_ps": 11, "percent_of_heat": 1.6}], "heat_capacity_weighted_anharmonic_linewidth_percent_of_frequency": 3.6, "cubic_forces_at_classical_thermal_displacements_percent_of_harmonic": 16, "four_phonon_percent_of_heat_carrying_phonons_scattering": 10, "tunnelling_percent_of_conductivity": 22}, "structure": {"cell": {"a": 4.956, "b": 5.938, "c": 10.873, "beta": 114.53}, "sites": [["Yb", "2e", 0, 0.1738, 0.25], ["Cu", "2f", 0.5, 0.7785, 0.25], ["W", "4g", 0.2391, 0.3246, 0.9868], ["O", "4g", 0.1567, 0.4103, 0.61], ["O", "4g", 0.2169, 0.1326, 0.1084], ["O", "4g", 0.2767, 0.1421, 0.8623], ["O", "4g", 0.345, 0.3898, 0.4033]], "relaxed_in": "r²SCAN", "starting_structure": "a measured one from the Crystallography Open Database"}, "ground_state": {"method": "r²SCAN", "program": "dft", "energy_above_hull_meV_per_atom": 0, "magnetic_order": "ferromagnetic", "kind_of_order_is_decided_in_this_method": false}, "notes_on_the_results": {"notes": ["The direction of the lowest principal value lies along b.", "The conductivity would be 10% higher without four-phonon scattering, and 1% lower in the relaxation-time approximation.", "Our own correction for the longest sound waves, which phono3py's mesh samples poorly, gives 10% of the conductivity.", "The grains' walls are taken to scatter every phonon. The conductivity in grains includes 0.39 W/(m K) of tunnelling, which was calculated again with the walls' scattering added to the modes' widths. The values by axis within one grain include tunnelling.", "Tunnelling isn't calculated again for the mean values without four-phonon scattering and with one isotope of each element, but is held at 0.39 W/(m K).", "By the fitted force constants, the lowest optical mode at Γ is 35 cm⁻¹, with 53% of its kinetic energy on W, 30% on O (12% on O1 and 13% on O2) and 12% on Yb; and the lowest mode of the waves that double the cell, at q = (0, 0, 1/2), is 27 cm⁻¹, moving the atoms mostly along b, with 51% of its kinetic energy on W, 22% on Yb and 19% on O. Under 40 cm⁻¹ the fit can be off by tens of cm⁻¹, and can hide a weak instability. A mode can be low because its atoms are heavy, so these shares needn't show which atom is held most loosely.", "The fitted force constants give no imaginary phonon.", "Its harmonic spectrum, by frozen waves, isn't settled, since shifts of the atoms by about 0.003 Å changed the energy or the moments by more than harmonic forces allow. So its stability isn't known, and the same may have spoilt the numbers here.", "The remaining notes are on the crystal's structure and ground state.", "The magnetic order is undecided, since the lowest states are too close to rank with confidence.", "The ground state's Fermi level lies about 0.2 eV below a gap of about 1.3 eV, with 2 holes between them for every 24 atoms.", "With an open 4f shell on Yb, the crystal may really have a gap: in our tests r²SCAN left none in NaYbS₂, to which HSE06 gave 2.2 eV."]}, "run_times": {"this_property": ["Drawing of randomly displaced supercells: 2 s on 4 vCPUs (AMD EPYC).", "r²SCAN single point, 74 runs (spin-polarised): from 3.1 min (72 atoms, 36 k-points) to 20 min (120 atoms, 18 k-points) on 16 vCPUs, summing to 8.7 h.", "phono3py and FourPhonon, phonon Boltzmann transport with three-phonon scattering and randomly sampled four-phonon processes, after a fit of force constants to given forces (24 atoms, 315 three-phonon q-points): 8.7 min on 16 vCPUs (AMD EPYC).", "Together these used 141 vCPU-hours."]}}